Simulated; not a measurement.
{"formula": "Fe2Ir", "space_group": "Cmcm", "property": "orbital make-up of the electronic states", "method": {"name": "r²SCAN, with Löwdin's projections of the states", "program": "our DFT code", "known_error": "In our tests on 61 crystals, our DFT code and VASP agreed within 0.05 eV on a centre and 1 point on a share nine times in ten, but another choice of orbitals often changes a share by 10 to 60% of itself, and typically moves a centre by 0.1 eV, or by 0.3 for an early metal's d and 0.7 for a metal's p."}, "notes": ["Our DFT code projects the states on free atoms' orbitals, made orthogonal by Löwdin's method, and our own script averages over energy, so counts and shares are approximate.", "A shell's centre is the mean energy of the middle 80% of its filled states, over all its element's atoms, and its marks are the means around their 10% and 90% points. Its count includes its share of the bonds, so a formally empty shell has one too.", "Energies are from the Fermi level, and states are counted down to −12 eV. A shell may have gaps between its marks, so its centre is a mean and needn't be a level. Weight in a distant band can pull a mark far out, and the centre too.", "Densities of states are of both spins, and are converged to about 5%, except beside narrow peaks and in dips. Those at the Fermi level are averaged over about 0.1 eV, so beside a steep edge they take in its tail.", "The rest of the states lies in shells that aren't named, such as most elements' outer s, or in no orbital, as between the atoms. Most metals' empty p shells aren't projected on, so their neighbours' counts and shares take in part of that weight.", "These states are calculated without spin–orbit coupling, which would split Ir 5d.", "The remaining notes are on the crystal's structure and ground state.", "r²SCAN puts the magnetic metals Cr, Fe and Co too low in energy beside many of their compounds, so one that has been made can seem unstable, most of all where that element is among its competing phases.", "The magnetic orders were compared without spin–orbit coupling, which is strong on Ir, and can change which is lowest.", "r²SCAN can give a metal moments that are too large, or that the real one lacks, and can choose the wrong order."], "caution": "The crystal's structure or ground state is in some doubt; see the notes after the results.", "structure": {"cell": {"a": 2.935, "b": 12.647, "c": 4.215}, "sites": [["Fe", "4c", 0, 0.0874, 0.25], ["Fe", "4c", 0, 0.7486, 0.25], ["Ir", "4c", 0, 0.4161, 0.25]], "relaxed_in": "r²SCAN", "starting_structure": "a calculated one from the Alexandria database"}, "values": {"filled_shells": {"Fe 3d": {"electrons_per_atom": 6.6, "centre_eV": -3.17, "lower_mark_eV": -5.4, "upper_mark_eV": -1.0}, "Ir 5d": {"electrons_per_atom": 8.1, "centre_eV": -3.36, "lower_mark_eV": -5.8, "upper_mark_eV": -1.0}}, "states_at_the_fermi_level_per_eV_per_atom": 0.41, "mean_states_per_eV_per_atom_in_ranges_from_the_fermi_level": {"−1.5 to 0 eV": 0.93, "−0.3 to 0 eV": 0.45, "0 to 0.3 eV": 0.44, "0 to 1.5 eV": 0.74}, "shares_at_the_fermi_level_percent": {"Fe 3d": 63, "Ir 5d": 20, "the rest": 16}, "states_at_the_fermi_level_per_eV_per_atom_of_its_element": {"Fe 3d": 0.39, "Ir 5d": 0.25}}, "ground_state": {"method": "r²SCAN", "program": "our DFT code", "energy_above_hull_meV_per_atom": 20, "magnetic_order": "ferromagnetic"}, "notes_on_the_results": {"notes": ["Within 1.5 eV of the Fermi level the density of states, per eV and atom and averaged over about 0.1 eV, is highest (1.37) at −1.30 eV. Within 1.5 eV of the Fermi level it is lowest (0.40) at +0.05 eV.", "The remaining notes are on the crystal's structure and ground state.", "The crystal's relaxation moved far from the starting structure."]}, "run_times": {"this_property": ["Our DFT code, r²SCAN single point with density of states (6 atoms, 1,296 k-points, 8,464-point k-mesh for the density of states, spin-polarised): 52 s on 16 vCPUs (AMD EPYC)."]}}